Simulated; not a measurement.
{"formula": "V2CuAl", "space_group": "P2_1/m", "property": "surface energy and work function", "of": {"face": "(1 0 0)", "terminations": ["VCu, with VAl at 1.99 Å beneath it as cut", "VAl, with VCu at 1.99 Å beneath it as cut"]}, "method": {"name": "r²SCAN on a slab", "program": "dft", "known_error": "In our r²SCAN tests, work functions were 0.2 eV too low on average and up to 0.7 (37 faces of 16 crystals), and five elements' mean surface energies within 21% of measurement; compounds' are untested."}, "notes": ["The surface stress is rough: in our test on one face of a metal, it went from 0.8 to 1.9 N/m with the mesh and the thickness.", "The cut breaks 22.6 V–V (2.53 to 2.86 Å), 18.9 Cu–Al (2.53 to 2.75 Å), 7.5 V–Al (2.86 to 2.88 Å) and 7.5 V–Cu (2.95 to 2.98 Å) bonds per nm², for the two new faces together.", "The slab's two sides differ, so its energy and stress are their means, and any pair of numbers is in the order of the terminations.", "The slab is bare and stoichiometric. A learned potential (PET-OMat) chose its cut and starting positions, from which r²SCAN relaxed it, with its middle held. A reconstruction may have been missed, and no other thickness was tried."], "values": {"mean_surface_energy_J_per_m2": 2.2, "work_function_eV": [4.5, 4.64], "mean_tensile_surface_stress_averaged_over_directions_N_per_m": 1.7, "outer_atoms_move_out_from_slab_middle_A": [{"Cu": -0.13, "V": -0.07}, {"Al": 0.0, "V": -0.1}]}, "structure": {"cell": {"a": 3.975, "b": 3.137, "c": 8.455, "beta": 91.35}, "sites": [["V", "2e", 0.0061, 0.25, 0.1186], ["V", "2e", 0.4938, 0.25, 0.8753], ["Cu", "2e", 0.5242, 0.25, 0.3786], ["Al", "2e", 0.9771, 0.25, 0.6299]], "relaxed_in": "r²SCAN", "starting_structure": "a calculated one from the Alexandria database", "slab": {"atoms": 24, "thickness_A": 11.9, "surface_cell": {"a": 3.14, "b": 8.46, "gamma": 90.0}}}, "ground_state": {"method": "r²SCAN", "program": "dft", "energy_above_hull_meV_per_atom": 80, "magnetic_order": "none"}, "run_times": {"this_property": ["The learned potential PET-OMat, first guess at the structure, which DFT may not use (8 atoms): 7 s on 4 vCPUs (AMD EPYC).", "The learned potential PET-OMat, screening and relaxations of candidate slabs, 3 runs (at most 112 atoms): from 36 s (1 face) to 2.3 min (14 faces) on 16 vCPUs, summing to 3.8 min.", "r²SCAN relaxation in a fixed cell, 4 runs (cell with vacuum): from 21 s (16 atoms, 120 k-points, 5 steps) to 2.3 min (48 atoms, 24 k-points, 6 steps) on 16 vCPUs (AMD EPYC), summing to 4.2 min.", "r²SCAN single point, 8 runs: from 13 s (8 atoms, 2,142 k-points) to 92 s (48 atoms, 54 k-points, cell with vacuum) on 16 vCPUs, summing to 5.1 min.", "Together these used 3.5 vCPU-hours.", "These runs were for 4 cuts of its faces together."]}}